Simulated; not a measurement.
{"formula": "Ba2CaPtO6", "space_group": "Fm-3m", "property": "Bader charges", "method": {"name": "r²SCAN, with Bader's analysis of the density", "program": "our DFT code", "known_error": "In our tests on over 100 crystals, our DFT code's and VASP's mean charges of an element differed by 0.01 e in the median, and by about 0.3 e at most, in perchlorates, where our DFT code's match a calculation with all the electrons."}, "notes": ["A Bader charge is not an oxidation state: in a salt it's usually smaller, and in an alloy it also counts how the atoms share the space.", "Our own script averages the atoms' charges, and gives any maximum of the density on a bond between two like atoms of a non-metal or metalloid to those atoms.", "Electrons between the atoms, as in an electride, count as an atom's unless the density has a maximum there.", "The values leave out spin–orbit coupling.", "The remaining notes are on the crystal's structure and ground state.", "Without a U, r²SCAN can turn an insulating oxide or halide with moments into a metal.", "The magnetic orders were compared without spin–orbit coupling, which is strong on Pt, and can change which is lowest.", "r²SCAN can give a metal moments that are too large, or that the real one lacks, and can choose the wrong order."], "caution": "The crystal's structure or ground state is in some doubt; see the notes after the results.", "structure": {"cell": {"a": 8.373}, "sites": [["Ba", "8c", 0.25, 0.25, 0.25], ["Ca", "4a", 0, 0, 0], ["Pt", "4b", 0.5, 0.5, 0.5], ["O", "24e", 0.268, 0, 0]], "relaxed_in": "r²SCAN", "starting_structure": "a calculated one from the Open Quantum Materials Database"}, "values": {"mean_charges_e": {"Ba": 1.6, "Ca": 1.56, "Pt": 1.99, "O": -1.13}, "mean_basin_volumes_Å3": {"Ba": 22.9, "Ca": 10.5, "Pt": 10.8, "O": 13.3}}, "ground_state": {"method": "r²SCAN", "program": "our DFT code", "energy_above_hull_meV_per_atom": 0, "magnetic_order": "ferromagnetic"}, "notes_on_the_results": {"notes": ["The remaining notes are on the crystal's structure and ground state.", "By the formula's charges, its Pt has four 5d electrons, and in an octahedron spin–orbit coupling usually leaves such an ion with no moment (J = 0). So the real crystal may well have no moments on Pt, and no order of them. In our tests K₂OsBr₆ and Ba₂YIrO₆ kept their moments even with the coupling, though both are really non-magnetic (Warzanowski et al., doi:10.1103/PhysRevB.108.125120, 2023; and Hammerath et al., arXiv:1707.06027, 2017)."]}, "run_times": {"this_property": ["Our DFT code, r²SCAN single point with Bader charges (10 atoms, 1,024 k-points, spin-polarised): 30 s on 4 vCPUs (AMD EPYC)."]}}